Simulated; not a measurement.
{"formula": "PdSe", "space_group": "P4_2/mbc", "property": "relaxed structure and ground state", "method": {"name": "RPBE", "program": "dft", "in_general": "The crystal is relaxed with density functional theory in a plane-wave PAW code, using RPBE, a GGA functional, with spin. DFT starts from a learned potential's guess (PET-MAD or PET-OMat) where that lies near the starting structure, and from the starting structure too where the guess goes far. A few collinear magnetic orders are tried wherever a moment survives, and the relaxation keeps the starting symmetry unless such an order lowers it. All this is at 0 K, for perfectly ordered crystals, without zero-point energy, spin–orbit coupling, a Hubbard U or long-range dispersion forces."}, "structure": {"cell": {"a": 11.88, "c": 7.191}, "sites": [["Pd", "8g", 0.1134, 0.6134, 0.25], ["Pd", "8h", 0.0447, 0.1313, 0], ["Pd", "8h", 0.23, 0.3583, 0], ["Se", "8g", 0.4043, 0.9043, 0.25], ["Se", "16i", 0.1115, 0.8234, 0.2226]], "relaxed_in": "RPBE", "starting_structure": "a measured one from the Crystallography Open Database", "before_relaxation": {"space_group": "P4_2/mbc", "cell": {"a": 11.565, "c": 6.998}, "sites": [["Pd", "8g", 0.1126, 0.6126, 0.25], ["Pd", "8h", 0.0451, 0.1307, 0], ["Pd", "8h", 0.2318, 0.3578, 0], ["Se", "8g", 0.4033, 0.9033, 0.25], ["Se", "16i", 0.1101, 0.823, 0.2248]]}}, "values": {"volume_Å3_per_atom": 21.15, "density_g_per_cm3": 7.28, "formation_energy_eV_per_atom": -0.277, "band_gap_eV": 0.2, "least_direct_gap_eV": 0.3, "magnetic_order": "none"}, "measured": ["Measured at 153 K: a = 11.565 Å and c = 6.998 Å (Zeitschrift für Kristallographie - New Crystal Structures 216, 485, 2001; COD 8101145). The relaxed volume is 8.4% larger. In the measured cell, the relaxed fractional coordinates put every atom within 0.03 Å of its measured place."], "notes_on_the_results": {"notes": ["Relaxed PdSe: space group P4_2/mbc, 48 atoms in the primitive cell, 21.15 Å³ per atom, 7.28 g/cm³", "Neighbours: Pd1 has 4 Se (2 at 2.49 and 2 at 2.50 Å) [PdSe₄ square, angles 80 to 94°]. Pd2 has 4 Se (2 at 2.51 and 2 at 2.55 Å) [PdSe₄ square, angles 79 to 103°]. Pd3 has 4 Se (2 at 2.46 and 2 at 2.51 Å) [PdSe₄ square, angles 79 to 94°]. Se1 has 4 Pd (2 at 2.46 and 2 at 2.49 Å). Se2 has 4 Pd (1 at 2.50, 2 at 2.51 and 1 at 2.55 Å). The shortest Pd–Pd distance is 3.29 Å.", "Formation energy: −0.277 eV per atom, from fcc Pd (space group Fm-3m, ferromagnetic in RPBE, unlike the real metal) and trigonal Se (space group P3_121).", "Magnetism: no moments survive from a start with parallel spins.", "Band gap (RPBE): 0.20 eV, indirect, from Γ to a point near k = (0.42, 0, 0.5). The least direct gap is 0.30 eV, at a point near k = (0, 0, 0.37). Here k is in the reciprocal axes of the conventional cell."]}, "run_times": {"this_calculation": ["The learned potential PET-MAD, first guess at the structure, which DFT may not use (48 atoms): 14 s on 4 vCPUs (AMD EPYC).", "RPBE single point, 3 runs (48 atoms): from 2.8 min (16 k-points, light settings) to 6.1 min (16 k-points, spin-polarised, light settings) on 4 vCPUs (Intel Xeon), summing to 13 min.", "RPBE single point, 2 runs (48 atoms): 31 s (64 k-points) and 33 s (54 k-points) on 16 vCPUs (AMD EPYC).", "RPBE relaxation (48 atoms, 24 k-points, 6 steps): 25 s on 16 vCPUs (AMD EPYC).", "RPBE single point with band energies, 3 runs (48 atoms, 24 k-points): from 26 s (bands at 8 k-points) to 53 s (bands at 19 k-points) on 16 vCPUs (AMD EPYC), summing to 1.8 min.", "Together these used 1.8 vCPU-hours."]}}